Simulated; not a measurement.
{"formula": "ErSi2", "space_group": "P6/mmm", "property": "relaxed structure and ground state", "method": {"name": "LDA", "program": "our DFT code", "in_general": "The crystal is relaxed with density functional theory in our DFT code, a plane-wave PAW code, using LDA, the local density approximation, with spin. DFT starts from a learned potential's guess (PET-MAD or PET-OMat) where that lies near the starting structure, and from the starting structure too where the guess goes far. A few collinear magnetic orders are tried wherever a moment survives, and the relaxation keeps the starting symmetry unless such an order lowers it. All this is at 0 K, for perfectly ordered crystals, without zero-point energy, spin–orbit coupling, a Hubbard U or long-range dispersion forces.", "caveats": ["Holding 4f in the core can leave false steps in formation energy against La and Lu, which keep it in the valence. We haven't measured them in LDA. A frozen 4f shell overstates the lanthanides' contraction. In our r²SCAN tests against measured cells, insulators' volumes were typically 2% too large with Pr or Nd and 1 to 2% too small with Dy to Tm, against 0.5% too large with Y, La or Lu.", "Its PAW files were made for PBE, and in tests two programs' LDA formation energies typically differed by 0.01 eV per atom, and by 0.02 in oxides.", "The real crystal lacks some of its Si. This is the ideal structure, with none missing.", "Our PAW files hold the 4f electrons of Er in the core, as those of a trivalent ion, so its 4f moments and levels are left out unless a method treats that shell by name."]}, "notes": ["Er is calculated as trivalent, with its 4f electrons held in the core, so their moment and levels are left out. Its PAW file is pslibrary's, regenerated by Quantum ESPRESSO 7.5's atomic code with an added f projector that was set by agreement with VASP.", "Holding 4f in the core can leave false steps in formation energy against La and Lu, which keep it in the valence. We haven't measured them in LDA. A frozen 4f shell overstates the lanthanides' contraction. In our r²SCAN tests against measured cells, insulators' volumes were typically 2% too large with Pr or Nd and 1 to 2% too small with Dy to Tm, against 0.5% too large with Y, La or Lu."], "values": {"volume_Å3_per_atom": 17.58, "density_g_per_cm3": 7.03, "formation_energy_eV_per_atom": -0.577, "band_gap_eV": 0.0, "magnetic_order_without_4f_moments": "none"}, "structure": {"cell": {"a": 4.021, "c": 3.767}, "sites": [["Er", "1a", 0, 0, 0], ["Si", "2d", "1/3", "2/3", 0.5]], "relaxed_in": "LDA", "starting_structure": "a calculated one from the Materials Project", "before_relaxation": {"space_group": "P6/mmm", "cell": {"a": 4.07, "c": 3.862}, "sites": [["Er", "1a", 0, 0, 0], ["Si", "2d", "1/3", "2/3", 0.5]]}}, "notes_on_the_results": {"notes": ["Relaxed ErSi₂: space group P6/mmm, 3 atoms in the primitive cell, 17.58 Å³ per atom, 7.03 g/cm³", "Neighbours: Er has 12 Si at 2.99 Å. Si has 3 Si at 2.32 Å and 6 Er at 2.99 Å. The shortest Er–Er distance is 3.77 Å.", "Formation energy: −0.577 eV per atom, from hcp Er (space group P6_3/mmc) and Si (space group Fd-3m).", "Magnetism: no moments. No lower state came from starting with parallel or opposed spins. Er's 4f moment is left out, since its 4f electrons are held in the core.", "Band gap (LDA): none, so it is a metal. The density of states at the Fermi level, averaged over about 0.1 eV, is 0.62 per eV per atom."]}, "run_times": {"this_calculation": ["The learned potential PET-OMat, first guess at the structure, which DFT may not use (3 atoms): 8 s on 4 vCPUs (AMD EPYC).", "Our DFT code, LDA single point, 9 runs: from 4 s (3 atoms, 10×10×10 k-mesh, light settings) to 29 s (6 atoms, 500 k-points, spin-polarised, light settings) on 4 vCPUs (Intel Xeon), summing to 96 s.", "Our DFT code, LDA relaxation, 2 runs (3 atoms): 14 s (810 k-points, 4 steps) and 57 s (5,202 k-points, 5 steps) on 4 vCPUs (Intel Xeon).", "Our DFT code, LDA single point with band energies (3 atoms, 1,100 k-points, bands at 288 k-points): 3 s on 4 vCPUs (AMD EPYC).", "Together these used 12 vCPU-minutes."]}}